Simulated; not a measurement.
{"formula": "MgGaF5", "space_group": "C222_1", "property": "relaxed structure and formation energy", "method": {"name": "r²SCAN", "program": "dft", "known_error": "On oxides and halides in our tests, it missed measured formation enthalpies by 0.07 eV per atom and volumes by 1% on average. Its competing phases and elements may have used one too. Put on one zero, their energies agreed within 0.13 meV per atom in nine of ten, but about one magnetic run in fifty ended in another state."}, "notes": ["A learned potential took the relaxation's first steps, and DFT finished it. No distortion of lower symmetry was looked for, except any that an order of spins or orbitals brings, so the crystal may be unstable against one.", "The hull is built from a list of measured and predicted phases of these elements, in the same method. Most of those were relaxed by a learned potential and then loosely by DFT, which in a few left the potential's cell as it was.", "A label such as F1 counts that element's sites, in the structure's order.", "The formation energy is relative to hcp Mg, α-Ga and F₂ molecules.", "The gap of a halide in r²SCAN is typically 25 to 35% too narrow, by our tests."], "values": {"formation_energy_eV_per_atom": -3.285, "energy_above_hull_meV_per_atom": 17, "cohesive_energy_eV_per_atom": 4.56, "band_gap_eV": 6.82, "gap_is_direct": false, "least_direct_gap_eV": 6.93, "density_g_per_cm3": 4.09, "volume_Å3_per_atom": 10.96, "magnetic_order": "none", "dimensions_of_bonding": 3, "is_polar": false, "nearest_neighbours_Å": {"Ga–F": 1.84, "Mg–F": 1.93}, "neighbours": {"Mg": "6 F (2 at 1.93, 2 at 2.03 and 2 at 2.06 Å) [MgF₆ octahedron, angles 77 to 101°]", "Ga": "6 F (2 at 1.84, 2 at 1.89 and 2 at 1.97 Å) [GaF₆ octahedron, angles 81 to 96°]", "F1": "2 Ga at 1.89 Å (132° apart)", "F2": "1 Ga at 1.97 Å and 2 Mg at 2.03 and 2.06 Å", "F3": "1 Ga at 1.84 Å and 1 Mg at 1.93 Å"}, "shortest_distances_of_other_pairs_Å": {"Mg–Ga": 3.1, "Ga–Ga": 3.46, "Mg–Mg": 3.72}, "lowest_mixture_of_other_formulas": [{"formula": "GaF3", "space_group": "R-3c", "share_of_atoms": 0.571, "formation_energy_eV_per_atom": -2.903, "structure_is_from": "the Materials Project"}, {"formula": "MgF2", "space_group": "P4_2/mnm", "share_of_atoms": 0.429, "formation_energy_eV_per_atom": -3.835, "structure_is_from": "the Materials Project"}], "energy_above_that_mixture_meV_per_atom": 17}, "structure": {"cell": {"a": 4.744, "b": 14.141, "c": 4.575}, "sites": [["Mg", "4b", 0, 0.1887, 0.25], ["Ga", "4b", 0, 0.4083, 0.25], ["F", "4a", 0.6626, 0, 0], ["F", "8c", 0.1716, 0.3026, 0.0338], ["F", "8c", 0.1953, 0.1018, 0.9973]], "relaxed_in": "r²SCAN", "before_relaxation": {"source": "a calculated one, made by putting other elements into a structure from the Materials Project or the Crystallography Open Database and relaxing it with the learned potential PET-OMat", "space_group": "C222_1", "cell": {"a": 4.828, "b": 14.468, "c": 4.647}, "sites": [["Mg", "4b", 0, 0.1895, 0.25], ["Ga", "4b", 0, 0.408, 0.25], ["F", "4a", 0.6613, 0, 0], ["F", "8c", 0.1733, 0.3022, 0.0351], ["F", "8c", 0.1972, 0.103, 0.9987]]}}, "notes_on_the_results": {"notes": ["Through its 6 F, Mg shares an edge with 1 Ga, and corners with 4 Mg (Mg–F–Mg 131°) and 4 Ga. Through its 6 F, Ga shares an edge with 1 Mg, and corners with 4 Mg and 2 Ga (Ga–F–Ga 132°).", "Another structure of this formula, one built by analogy with a form of BaGaF₅, in space group P2_12_12_1, lies 20 meV per atom above the crystal.", "No moments survive from a start with parallel spins.", "The band gap is indirect, from a point near k = (0.33, 1, 0) to Γ. The least direct gap lies at Γ. Here k is in the reciprocal axes of the conventional cell."]}, "run_times": {"relaxation_and_ground_state": ["r²SCAN single point, 2 runs (14 atoms): 20 s (75 k-points, spin-polarised) and 21 s (240 k-points) on 4 vCPUs (AMD EPYC).", "r²SCAN relaxation (14 atoms, 75 k-points, 5 steps): 12 s on 4 vCPUs (AMD EPYC).", "r²SCAN single point with band energies, 2 runs (14 atoms, 75 k-points): 13 s (bands at 11 k-points) and 19 s (bands at 84 k-points) on 4 vCPUs (AMD EPYC).", "Together these used 5.7 vCPU-minutes."]}}